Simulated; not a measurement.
{"material": "CaBi₂ on SiGe(001)", "family": "metallic compounds on silicon and germanium", "design": {"semiconductor": "SiGe", "face": "(001)", "contact": "CaBi2"}, "name": "CaBi₂ on SiGe(001)", "semiconductor": "SiGe", "semiconductor_face": "(001)", "contact": "CaBi2", "contact_structure": "relaxed from COD 7226121", "contact_space_group": "Cmcm", "spin": "none, so any magnetic order is left out", "terminating_element": null, "segregated_element": null, "method": "Periodic cells of alternating semiconductor and contact, each with two interfaces and its own orientation of the contact, which takes the strain. The learned potential PET-MAD chose each cell's endings and arrangement. Our DFT code then relaxed all but the semiconductor's middle in r²SCAN (PAW, 480 eV). A barrier joins r²SCAN's Fermi level to the bulk's HSE06 band edges through the electrostatic potential in that middle, with spin–orbit coupling in the valence edge. It and the interface energy are means of the cell's two interfaces. The interface energy is against the bulk semiconductor and the strained contact, whose strain energy is the learned potential's, at the chemical potentials given, which are in the middle of any range that is left free, and against the pure element for any added atoms. That with no reservoir has each cell at the potentials that favour it least, of those that the two crystals allow. A relaxation has settled once its forces are under 0.12 eV/Å and the next step promises under 0.03 eV, or once they are under 0.35 eV/Å and two steps have gained under 0.03 eV.", "check_against_measurements": {"summary": "This method failed its comparison with measurements on such contacts. Against published barriers of 12 compound contacts on Si and Ge, half of them sputtered nitrides and most with one reading, it was 0.30 eV off (root mean square). The difference between two contacts was 0.36 eV off, which is worse than the 0.26 eV of predicting none, and had the right sign in only 7 of 18 pairs that differ by 0.2 eV or more. Three of the nitrides, including the worst miss, had an amorphous layer at the interface, which the calculation lacks, but it fails without them too. SiGe and interface energies are unchecked. So these values are this method's, and aren't known to be a real contact's.", "properties": {}}, "notes": ["with one cell, the barrier is that of the arrangement found, and another search could give a different one", "every interface is clean and at 0 K; the search lets the outer 3 to 4 Å of each crystal mix, which for a reactive metal can take up most or all of the contact, as that may be only 11 Å thick", "the search is short and can miss the lowest arrangement, and the barriers have no image lowering or band bending", "the k-mesh is shifted to leave out the zone's centre, so states at a band's very edge aren't sampled; a negative barrier means that the Fermi level lies in the band, and its size is rough", "VASP supplied the band edges' small steps from the k-mesh to the true extrema, and the spin–orbit shift", "SiGe is an ordered crystal, which stands for the alloy with equal parts"], "electron_barrier_eV": 0.16, "hole_barrier_eV": 0.87, "hse06_band_gap_eV": 1.03, "interface_energy_J_per_m2": 0.21, "interface_energy_with_no_reservoir_J_per_m2": 1.0, "values_are": "means over the cells", "cells_without_a_result": 0, "barrier_standard_error_eV": 0.14, "barrier_standard_error_is": "from the 0.14 eV by which such a contact's cells usually scatter", "chemical_potentials_against_the_elements_eV": {"Si": 0.01, "Ge": 0.01, "Ca": -0.93, "Bi": -0.46}, "cells": [{"contact_face": "(110)", "contact_strains_percent": [-2.5, -3.2], "area_angstrom2": 76.9, "formula": "Bi24Ca20Ge45Si40", "electron_barrier_eV": 0.16, "hole_barrier_eV": 0.87, "interface_energy_J_per_m2": 0.21, "k_mesh": [4, 4, 1], "largest_force_eV_per_angstrom": 0.061, "relaxation_settled": true, "thickest_mixed_layer_angstrom": 0.5, "contact_atoms": 44, "contact_atoms_over_3.6_angstrom_from_the_semiconductors": 31, "structure_from_the_learned_potential": {"lattice_angstrom": [[3.921, 7.841, 0.0], [-7.841, 3.921, 0.0], [2.796, -2.236, 41.318]], "species": ["Bi", "Bi", "Bi", "Bi", "Bi", "Ca", "Ca", "Bi", "Ca", "Ca", "Ca", "Ge", "Ge", "Ge", "Ge", "Ge", "Ca", "Si", "Si", "Si", "Si", "Si", "Ge", "Ge", "Ge", "Ge", "Ge", "Si", "Si", "Si", "Si", "Si", "Ge", "Ge", "Ge", "Ge", "Ge", "Si", "Si", "Si", "Si", "Si", "Ge", "Ge", "Ge", "Ge", "Ge", "Si", "Si", "Si", "Si", "Si", "Ge", "Ge", "Ge", "Ge", "Ge", "Si", "Si", "Si", "Si", "Si", "Ge", "Ge", "Ge", "Ge", "Ge", "Si", "Si", "Si", "Si", "Si", "Ge", "Ge", "Ge", "Ge", "Ge", "Si", "Si", "Si", "Si", "Si", "Ge", "Ge", "Ge", "Ge", "Ge", "Si", "Si", "Si", "Si", "Si", "Ge", "Ge", "Ge", "Ge", "Ge", "Ca", "Ca", "Ca", "Ca", "Bi", "Ca", "Ca", "Bi", "Bi", "Bi", "Bi", "Bi", "Bi", "Bi", "Ca", "Ca", "Ca", "Ca", "Bi", "Bi", "Bi", "Bi", "Bi", "Bi", "Bi", "Bi", "Ca", "Ca", "Ca", "Ca", "Bi", "Bi"], "cartesian_positions_angstrom": [[2.748, 7.889, -15.443], [-1.166, 10.015, -15.428], [-4.068, 8.867, -14.903], [-0.228, 7.065, -14.796], [0.554, 3.546, -14.026], [-2.603, 2.08, -13.284], [-6.523, 4.378, -13.258], [-3.333, 5.19, -12.836], [1.948, 6.103, -12.565], [-2.189, 8.174, -12.328], [-0.384, 3.823, -10.942], [-0.036, 1.031, -10.57], [-4.028, 6.73, -10.486], [0.03, 8.997, -10.483], [-3.83, 10.186, -10.459], [0.001, 6.537, -10.374], [-3.979, 3.867, -10.031], [-5.991, 5.909, -9.197], [-2.032, 6.047, -9.095], [-1.916, 1.72, -9.121], [1.997, 5.985, -9.05], [-1.963, 9.686, -9.01], [-1.926, 3.903, -7.752], [1.904, 3.94, -7.727], [-5.834, 3.928, -7.654], [-2.016, 7.826, -7.508], [1.983, 7.808, -7.509], [-0.009, 7.844, -6.205], [-3.87, 3.921, -6.275], [-4.012, 7.837, -6.238], [0.056, 0.002, -6.231], [-0.01, 3.925, -6.282], [-3.921, 1.96, -4.852], [-3.921, 5.881, -4.852], [-3.921, 9.802, -4.852], [0.0, 1.96, -4.852], [0.0, 5.881, -4.852], [1.96, 5.881, -3.465], [-1.96, 1.96, -3.465], [-1.96, 5.881, -3.465], [-1.96, 9.802, -3.465], [-5.881, 5.881, -3.465], [1.96, 7.841, -2.079], [-1.96, 3.921, -2.079], [-1.96, 7.841, -2.079], [-5.881, 3.921, -2.079], [1.96, 3.921, -2.079], [-3.921, 7.841, -0.693], [0.0, 0.0, -0.693], [0.0, 3.921, -0.693], [0.0, 7.841, -0.693], [-3.921, 3.921, -0.693], [-3.921, 9.802, 0.693], [0.0, 1.96, 0.693], [0.0, 5.881, 0.693], [-3.921, 1.96, 0.693], [-3.921, 5.881, 0.693], [-1.96, 5.881, 2.079], [-1.96, 9.802, 2.079], [-5.881, 5.881, 2.079], [1.96, 5.881, 2.079], [-1.96, 1.96, 2.079], [-1.96, 7.841, 3.465], [-5.881, 3.921, 3.465], [1.96, 3.921, 3.465], [1.96, 7.841, 3.465], [-1.96, 3.921, 3.465], [0.0, 3.921, 4.852], [0.0, 7.841, 4.852], [-3.921, 3.921, 4.852], [-3.921, 7.841, 4.852], [0.0, 0.0, 4.852], [0.016, 5.88, 6.254], [-3.906, 1.951, 6.258], [-3.906, 5.872, 6.226], [-3.927, 9.803, 6.236], [-0.034, 1.972, 6.242], [-5.886, 5.939, 7.567], [-1.97, 9.728, 7.614], [-1.956, 5.804, 7.631], [1.979, 5.95, 7.661], [-1.966, 1.956, 7.703], [-5.927, 3.938, 8.847], [-5.831, 7.891, 8.972], [-1.982, 7.732, 8.998], [-1.946, 3.897, 9.128], [1.988, 7.874, 9.153], [-4.132, 4.001, 10.381], [-3.924, 7.813, 10.443], [-0.077, 7.746, 10.462], [-7.668, 3.962, 10.478], [0.166, 3.947, 10.476], [-0.743, 9.8, 11.657], [-3.417, 9.765, 11.837], [-4.462, 5.908, 11.932], [0.113, 5.839, 11.99], [0.572, 2.029, 11.99], [-2.085, 3.879, 12.382], [2.219, 7.817, 12.758], [-1.956, 7.496, 13.326], [-5.58, 8.357, 13.704], [0.166, 9.692, 14.309], [-5.046, 4.671, 14.896], [-0.73, 2.455, 15.282], [-4.09, 10.995, 15.588], [-3.278, 7.587, 16.281], [0.463, 5.552, 16.265], [-2.446, 4.635, 17.085], [-6.109, 6.734, 17.176], [-1.737, 0.952, 17.904], [-5.508, 2.954, 17.859], [-4.824, 9.511, 18.541], [-0.861, 7.517, 18.6], [-0.438, 3.622, 19.629], [-4.285, 5.569, 19.721], [-7.362, 4.201, 20.093], [-3.551, 2.324, 20.363], [1.09, 6.557, 21.129], [-2.84, 8.558, 21.098], [-5.767, 7.597, 21.819], [-1.812, 5.686, 21.83], [-1.11, 2.069, 22.618], [-5.098, 4.09, 22.834], [-4.254, 10.601, 23.335], [-0.353, 8.612, 23.315], [0.185, 4.709, 24.27], [-3.796, 6.713, 24.341], [-6.94, 5.429, 25.201], [-2.862, 3.38, 24.993]]}, "structure_relaxed_in_r2scan": {"lattice_angstrom": [[3.921, 7.841, 0.0], [-7.841, 3.921, 0.0], [2.846, -2.271, 41.508]], "species": ["Bi", "Bi", "Bi", "Bi", "Bi", "Ca", "Ca", "Bi", "Ca", "Ca", "Ca", "Ge", "Ge", "Ge", "Ge", "Ge", "Ca", "Si", "Si", "Si", "Si", "Si", "Ge", "Ge", "Ge", "Ge", "Ge", "Si", "Si", "Si", "Si", "Si", "Ge", "Ge", "Ge", "Ge", "Ge", "Si", "Si", "Si", "Si", "Si", "Ge", "Ge", "Ge", "Ge", "Ge", "Si", "Si", "Si", "Si", "Si", "Ge", "Ge", "Ge", "Ge", "Ge", "Si", "Si", "Si", "Si", "Si", "Ge", "Ge", "Ge", "Ge", "Ge", "Si", "Si", "Si", "Si", "Si", "Ge", "Ge", "Ge", "Ge", "Ge", "Si", "Si", "Si", "Si", "Si", "Ge", "Ge", "Ge", "Ge", "Ge", "Si", "Si", "Si", "Si", "Si", "Ge", "Ge", "Ge", "Ge", "Ge", "Ca", "Ca", "Ca", "Ca", "Bi", "Ca", "Ca", "Bi", "Bi", "Bi", "Bi", "Bi", "Bi", "Bi", "Ca", "Ca", "Ca", "Ca", "Bi", "Bi", "Bi", "Bi", "Bi", "Bi", "Bi", "Bi", "Ca", "Ca", "Ca", "Ca", "Bi", "Bi"], "cartesian_positions_angstrom": [[2.738, 7.847, -15.567], [-1.285, 9.96, -15.556], [-4.15, 8.81, -14.925], [-0.248, 7.05, -14.853], [0.528, 3.562, -14.058], [-2.685, 2.098, -13.52], [-6.526, 4.443, -13.378], [-3.324, 5.169, -12.758], [1.918, 6.124, -12.618], [-2.203, 8.225, -12.402], [-0.557, 3.862, -11.172], [0.012, 1.089, -10.52], [-3.963, 6.714, -10.439], [0.04, 8.967, -10.466], [-3.838, 10.264, -10.432], [0.02, 6.51, -10.334], [-4.029, 3.844, -10.014], [-5.954, 5.911, -9.144], [-2.009, 6.016, -9.057], [-1.901, 1.738, -9.09], [2.007, 5.996, -9.012], [-1.978, 9.669, -9.0], [-1.924, 3.885, -7.729], [1.922, 3.943, -7.706], [-5.835, 3.918, -7.64], [-2.0, 7.815, -7.505], [1.985, 7.824, -7.502], [-0.005, 7.844, -6.193], [-3.879, 3.912, -6.258], [-3.991, 7.836, -6.229], [0.05, 0.003, -6.22], [0.002, 3.926, -6.271], [-3.921, 1.96, -4.852], [-3.921, 5.881, -4.852], [-3.921, 9.802, -4.852], [0.0, 1.96, -4.852], [0.0, 5.881, -4.852], [1.96, 5.881, -3.465], [-1.96, 1.96, -3.465], [-1.96, 5.881, -3.465], [-1.96, 9.802, -3.465], [-5.881, 5.881, -3.465], [1.96, 7.841, -2.079], [-1.96, 3.921, -2.079], [-1.96, 7.841, -2.079], [-5.881, 3.921, -2.079], [1.96, 3.921, -2.079], [-3.921, 7.841, -0.693], [0.0, 0.0, -0.693], [0.0, 3.921, -0.693], [0.0, 7.841, -0.693], [-3.921, 3.921, -0.693], [-3.921, 9.802, 0.693], [0.0, 1.96, 0.693], [0.0, 5.881, 0.693], [-3.921, 1.96, 0.693], [-3.921, 5.881, 0.693], [-1.96, 5.881, 2.079], [-1.96, 9.802, 2.079], [-5.881, 5.881, 2.079], [1.96, 5.881, 2.079], [-1.96, 1.96, 2.079], [-1.96, 7.841, 3.465], [-5.881, 3.921, 3.465], [1.96, 3.921, 3.465], [1.96, 7.841, 3.465], [-1.96, 3.921, 3.465], [0.0, 3.921, 4.852], [0.0, 7.841, 4.852], [-3.921, 3.921, 4.852], [-3.921, 7.841, 4.852], [0.0, 0.0, 4.852], [0.016, 5.88, 6.244], [-3.907, 1.951, 6.253], [-3.903, 5.871, 6.214], [-3.929, 9.806, 6.226], [-0.036, 1.973, 6.233], [-5.884, 5.934, 7.542], [-1.973, 9.733, 7.597], [-1.954, 5.812, 7.613], [1.978, 5.949, 7.643], [-1.965, 1.957, 7.692], [-5.925, 3.939, 8.826], [-5.833, 7.883, 8.936], [-1.979, 7.737, 8.976], [-1.943, 3.904, 9.107], [1.992, 7.875, 9.138], [-4.124, 3.998, 10.34], [-3.929, 7.822, 10.39], [-0.074, 7.743, 10.432], [-7.658, 3.954, 10.444], [0.164, 3.959, 10.433], [-0.74, 9.802, 11.617], [-3.407, 9.752, 11.79], [-4.488, 5.907, 11.887], [0.123, 5.844, 11.948], [0.615, 2.036, 11.953], [-2.082, 3.884, 12.387], [2.251, 7.827, 12.788], [-1.961, 7.483, 13.346], [-5.544, 8.408, 13.817], [0.166, 9.702, 14.253], [-5.071, 4.623, 15.022], [-0.774, 2.467, 15.386], [-4.13, 11.015, 15.512], [-3.29, 7.699, 16.241], [0.46, 5.576, 16.233], [-2.442, 4.736, 17.114], [-6.094, 6.764, 17.223], [-1.778, 0.982, 17.993], [-5.508, 2.968, 17.964], [-4.81, 9.553, 18.544], [-0.893, 7.507, 18.646], [-0.461, 3.639, 19.728], [-4.284, 5.574, 19.825], [-7.382, 4.244, 20.074], [-3.533, 2.335, 20.345], [1.098, 6.54, 21.112], [-2.858, 8.539, 21.104], [-5.746, 7.614, 21.929], [-1.807, 5.7, 21.942], [-1.102, 2.043, 22.735], [-5.111, 4.052, 22.956], [-4.27, 10.57, 23.375], [-0.328, 8.599, 23.29], [0.187, 4.702, 24.357], [-3.796, 6.663, 24.461], [-6.904, 5.405, 25.175], [-2.867, 3.321, 25.011]]}}], "notes_on_the_results": {"notes": ["the search could add or remove atoms at the chemical potentials given, as if from a reservoir, and the interface energy includes what that gained; had the two crystals been their only source, with pure elements left over, the same cells would give 1.00 J/m², or less if those elements reacted in turn"]}, "run_times": ["structure search with the learned potential PET-MAD (129 atoms): 546 s on 16 vCPUs (AMD EPYC).", "r²SCAN relaxation in our DFT code (129 atoms): 231 s on 16 vCPUs (AMD EPYC).", "r²SCAN single point in our DFT code (129 atoms): 736 s on 16 vCPUs (AMD EPYC)."]}